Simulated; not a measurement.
{"formula": "Ni5Zn4Ga", "space_group": "P4/mmm", "property": "optical response and colour of a metal", "method": {"name": "r²SCAN", "program": "dft", "known_error": "In our tests on 21 metals, its reflectance near 633 nm missed the measured one by 4 percentage points in the median, but by 19 to 28 in copper, TiN and AuAl₂, and in an earlier test by 38 in VN."}, "notes": ["The spectrum is that of independent particles, without local fields or spin–orbit coupling. The free electrons' damping isn't calculated, but taken as 0.1 eV. The transitions between bands are smeared by 0.1 eV, and their lifetimes, which would smooth peaks and dips, are left out.", "A reflectance is a flat surface's at normal incidence, and the colour is that of its mirror reflection in daylight. They and ε are means over polarisations. The film is free-standing and has that mean ε, and the sunlight is AM1.5G. The sphere is far smaller than the wavelength, and a value for a range is a mean over photon energy.", "The lowest plasmon is taken as the first energy at which ε₁ rises through zero with an ε₂ under 2, or under 5 if that zero is sharp. The strongest peak of energy loss can lie far higher. Over 8 eV ε₁ often grazes zero, so the plasmon can be many eV wide, and another zero could have counted. Its energy hasn't been tested against measurement."], "structure": {"cell": {"a": 2.704, "c": 15.923}, "sites": [["Ni", "1a", 0, 0, 0], ["Ni", "2g", 0, 0, 0.1992], ["Ni", "2g", 0, 0, 0.4015], ["Zn", "2h", 0.5, 0.5, 0.0995], ["Zn", "2h", 0.5, 0.5, 0.2986], ["Ga", "1d", 0.5, 0.5, 0.5]], "relaxed_in": "r²SCAN", "starting_structure": "a calculated one from the Alexandria database"}, "values": {"unscreened_plasma_energy_of_free_electrons_eV": 6.02, "least_unscreened_plasma_energy_over_polarisations_eV": 5.17, "polarisation_of_plasmon_and_onset": "along c", "lowest_plasmon_eV": 14.94, "interband_onset_eV": null, "reflectance_percent": {"450 nm": 40, "550 nm": 55, "633 nm": 62, "650 nm": 63}, "permittivity_at_633_nm": {"ε1": -8.1, "ε2": 14}, "interband_ε2": {"0.5 eV": 38, "0.75 eV": 21, "1 eV": 18, "1.25 eV": 18, "1.5 eV": 17, "2 eV": 12, "3 eV": 6.5, "5 eV": 8.0}, "plasmonic_quality_−ε1/ε2_at_633_nm": 0.6, "colour_CIELAB": {"L*": 79, "a*": 0, "b*": 16, "C*": 16}, "sunlight_absorbed_by_an_opaque_piece_percent": 37, "daylight_through_a_10_nm_film_percent": 38, "width_of_hyperbolic_range_eV": 0.0, "absorption_of_a_small_sphere_in_water_um2_per_um3": {"400 to 700 nm": 26, "700 to 1350 nm": 5.7}, "mean_interband_ε2_from_800_to_2500_nm": 21}, "ground_state": {"method": "r²SCAN", "program": "dft", "energy_above_hull_meV_per_atom": 12, "magnetic_order": "none"}, "notes_on_the_results": {"notes": ["The free electrons' plasma energy is 6.02 eV (5.2 across c and 7.4 along c). The plasmon is given for light polarised along c, where the crystal conducts best. That polarisation's ε₁ first rises through zero at 3.02 eV, but with an ε₂ of 6.8 that is too damped to count as a plasmon. The lowest zero that is sharp, or has little loss, is the plasmon at 14.94 eV.", "Up to 8 eV, the mean ε₂ of the transitions between bands has a local peak of 16 at 4.0 eV. For light polarised along c, the ε₂ of the transitions between bands is already over 1 at 0.3 eV, the lowest energy that is looked at, so no onset is given. A clear window, in which it stays under 1 just above the plasmon, is looked for only where the plasmon lies under 5 eV.", "At 633 nm, by axis, ε is −6.3 + 14i across c and −12 + 12i along c. Depending on the polarisation, it reflects 59% across c and 70% along c, a contrast of 11 points.", "Between 0.5 and 5 eV, a small sphere of it in water absorbs with its most prominent peak at 2.80 eV, where its cross-section for each volume is 36 μm² per μm³ and ε is −2.5 + 6.7i for the polarisation that absorbs most. By 5 eV that cross-section has risen further, to 66. The sphere's plasmon needs ε₁ near −3.5 and a small ε₂.", "From 3.90 eV to 4.64 eV, ε₁ is negative for one polarisation and positive for another, and that is the widest of several such stretches. But to count as hyperbolic it has to be larger in size than ε₂ in both, and no such range is 0.05 eV wide. Within that stretch it comes nearest at 4.07 eV, where ε is 4.1 + 17i across c and −3.2 + 13i along c."]}, "run_times": {"this_property": ["r²SCAN single point with independent-particle optics (10 atoms, 484 k-points, 242-point k-mesh for the optics, 142 bands, k·p interpolation between the k-points): 1.7 min on 4 vCPUs (AMD EPYC)."]}}